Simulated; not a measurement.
{"formula": "NbGa2", "space_group": "I4_1/amd", "property": "optical response and colour of a metal", "method": {"name": "r²SCAN", "program": "dft", "known_error": "In our tests on 21 metals, its reflectance near 633 nm missed the measured one by 4 percentage points in the median, but by 19 to 28 in copper, TiN and AuAl₂, and in an earlier test by 38 in VN."}, "notes": ["The spectrum is that of independent particles, without local fields or spin–orbit coupling. The free electrons' damping isn't calculated, but taken as 0.1 eV. The transitions between bands are smeared by 0.1 eV, and their lifetimes, which would smooth peaks and dips, are left out.", "A reflectance is a flat surface's at normal incidence, and the colour is that of its mirror reflection in daylight. They and ε are means over polarisations. The film is free-standing and has that mean ε, and the sunlight is AM1.5G. The sphere is far smaller than the wavelength, and a value for a range is a mean over photon energy. The dip is the lowest clear local minimum from 390 to 750 nm, and its place is only rough.", "The lowest plasmon is taken as the first energy at which ε₁ rises through zero with an ε₂ under 2, or under 5 if that zero is sharp. The strongest peak of energy loss can lie far higher. Over 8 eV ε₁ often grazes zero, so the plasmon can be many eV wide, and another zero could have counted. Its energy hasn't been tested against measurement."], "caution": "The crystal's structure or ground state is in some doubt; see the notes after the results.", "structure": {"origin_choice": 2, "cell": {"a": 3.861, "c": 25.905}, "sites": [["Nb", "8e", 0, 0.25, 0.303], ["Ga", "8e", 0, 0.25, 0.1249], ["Ga", "8e", 0, 0.25, 0.7837]], "relaxed_in": "r²SCAN", "starting_structure": "a calculated one from the Alexandria database"}, "values": {"unscreened_plasma_energy_of_free_electrons_eV": 2.54, "least_unscreened_plasma_energy_over_polarisations_eV": 1.84, "polarisation_of_plasmon_and_onset": "across c", "lowest_plasmon_eV": 17.45, "interband_onset_eV": null, "reflectance_percent": {"450 nm": 41, "550 nm": 51, "633 nm": 55, "650 nm": 57}, "permittivity_at_633_nm": {"ε1": -0.48, "ε2": 22}, "dip_in_reflectance": {"wavelength_nm": 450, "reflectance_percent": 41}, "interband_ε2": {"0.5 eV": 21, "0.75 eV": 26, "1 eV": 36, "1.25 eV": 44, "1.5 eV": 38, "2 eV": 21, "3 eV": 15, "5 eV": 13}, "plasmonic_quality_−ε1/ε2_at_633_nm": 0.02, "colour_CIELAB": {"L*": 76, "a*": 1, "b*": 9, "C*": 9}, "sunlight_absorbed_by_an_opaque_piece_percent": 45, "daylight_through_a_10_nm_film_percent": 25, "width_of_hyperbolic_range_eV": 0.0, "absorption_of_a_small_sphere_in_water_um2_per_um3": {"400 to 700 nm": 13, "700 to 1350 nm": 3.2}, "mean_interband_ε2_from_800_to_2500_nm": 35}, "ground_state": {"method": "r²SCAN", "program": "dft", "energy_above_hull_meV_per_atom": 39, "magnetic_order": "none"}, "notes_on_the_results": {"notes": ["The free electrons' plasma energy is 2.54 eV (2.8 across c and 1.8 along c). The plasmon is given for light polarised across c, where the crystal conducts best. That polarisation's ε₁ first rises through zero at 0.46 eV, but with an ε₂ of 21 that is too damped to count as a plasmon. The lowest zero that is sharp, or has little loss, is the plasmon at 17.45 eV.", "Up to 8 eV, the mean ε₂ of the transitions between bands has local peaks of 46 at 1.2 eV and 19 at 3.7 eV. For light polarised across c, the ε₂ of the transitions between bands is already over 1 at 0.3 eV, the lowest energy that is looked at, so no onset is given. A clear window, in which it stays under 1 just above the plasmon, is looked for only where the plasmon lies under 5 eV.", "The absorption of a small sphere of it in water has no strong, clear peak between 0.5 and 5 eV, but rises to 39 μm² per μm³ by 5 eV. The sphere's plasmon needs ε₁ near −3.5 and a small ε₂.", "From 4.30 eV to 5.46 eV, ε₁ is negative for one polarisation and positive for another, and that is the widest of several such stretches. But to count as hyperbolic it has to be larger in size than ε₂ in both, and no such range is 0.05 eV wide. Within that stretch it comes nearest at 5.32 eV, where ε is −1.6 + 11i across c and 1.6 + 15i along c.", "The remaining notes are on the crystal's structure and ground state.", "Another structure of this formula, one built by analogy with a form of TaRh₂, in space group Pnma, lies 39 meV per atom below the crystal."]}, "run_times": {"this_property": ["r²SCAN single point with independent-particle optics (12 atoms, 324 k-points, 162-point k-mesh for the optics, 158 bands, k·p interpolation between the k-points): 62 s on 4 vCPUs (AMD EPYC)."]}}